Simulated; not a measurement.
{"formula": "NaPb2ScCl8", "space_group": "P2/m", "property": "relaxed structure and formation energy", "method": {"name": "r²SCAN+rVV10", "program": "dft"}, "notes": ["A learned potential took the relaxation's first steps, and DFT finished it. No distortion of lower symmetry was looked for, except any that an order of spins or orbitals brings, so the crystal may be unstable against one.", "The values with spin–orbit coupling rest on a further run, with no atom moved. All the others leave it out. In our tests on four compounds of Pb, formation energies lay 0.12 eV per atom below measured enthalpies on average without the coupling, and 0.03 below with it.", "The hull is built from a list of measured and predicted phases of these elements, in the same method. Most of those were relaxed by a learned potential and then loosely by DFT, which in a few left the potential's cell as it was.", "In our tests the cohesive energies of 22 transition metals missed by 0.4 eV per atom on average, and a compound carries its elements' errors in proportion.", "Without spin–orbit coupling, which lowers free atoms of Tl, Pb, Bi and Po, the cohesive energy is too high.", "A label such as Cl1 counts that element's sites, in the structure's order.", "The formation energy is relative to bcc Na, fcc Pb, hcp Sc (ferromagnetic in r²SCAN+rVV10, unlike the real metal; the moments lower that metal by about 40 meV per Sc atom) and Cl₂ molecules.", "Our list of phases has no other structure of this formula, so none was compared.", "The gap of a halide in r²SCAN+rVV10 is typically 25 to 35% too narrow, by our tests.", "With spin–orbit coupling a gap in r²SCAN+rVV10 is usually too narrow, so it needn't be nearer the real one than the gap without."], "values": {"formation_energy_eV_per_atom": -1.876, "energy_above_hull_meV_per_atom": 53, "cohesive_energy_eV_per_atom": 3.71, "band_gap_eV": 3.33, "gap_is_direct": false, "least_direct_gap_eV": 3.39, "density_g_per_cm3": 3.79, "volume_Å3_per_atom": 28.0, "magnetic_order": "none", "formation_energy_with_spin_orbit_eV_per_atom": -1.823, "band_gap_with_spin_orbit_eV": 3.13, "least_direct_gap_with_spin_orbit_eV": 3.13, "dimensions_of_bonding": 3, "is_polar": false, "nearest_neighbours_Å": {"Sc–Cl": 2.49, "Na–Cl": 2.75, "Pb–Cl": 2.78}, "neighbours": {"Na": "6 Cl (2 at 2.75 and 4 at 2.84 Å) [NaCl₆ octahedron, angles 74 to 106°]", "Pb": "6 Cl (2 at 2.78, 2 at 2.90 and 2 at 2.97 Å) [PbCl₆ octahedron, angles 84 to 94°]", "Sc": "6 Cl (2 at 2.49 and 4 at 2.50 Å) [ScCl₆ octahedron, angles 86 to 94°]", "Cl1": "1 Na at 2.75 Å and 2 Pb at 2.78 Å", "Cl2": "1 Sc at 2.49 Å and 2 Pb at 2.97 Å", "Cl3": "1 Sc at 2.50 Å, 1 Na at 2.84 Å and 1 Pb at 2.90 Å"}, "lowest_mixture_of_other_formulas": [{"formula": "PbCl2", "space_group": "Pnma", "share_of_atoms": 0.5, "formation_energy_eV_per_atom": -1.464, "structure_is_from": "the Materials Project"}, {"formula": "Na3ScCl6", "space_group": "P2_1/c", "share_of_atoms": 0.278, "formation_energy_eV_per_atom": -2.299, "structure_is_from": "the Materials Project"}, {"formula": "ScCl3", "space_group": "R-3", "share_of_atoms": 0.222, "formation_energy_eV_per_atom": -2.51, "structure_is_from": "the Materials Project"}], "energy_above_that_mixture_meV_per_atom": 53}, "structure": {"cell": {"a": 6.236, "b": 8.215, "c": 6.558, "beta": 90.47}, "sites": [["Na", "1a", 0, 0, 0], ["Pb", "2l", 0.5, 0.2515, 0.5], ["Sc", "1b", 0, 0.5, 0], ["Cl", "2m", 0.2534, 0, 0.6581], ["Cl", "2n", 0.2116, 0.5, 0.6794], ["Cl", "4o", 0.2322, 0.2769, 0.1377]], "relaxed_in": "r²SCAN+rVV10", "before_relaxation": {"source": "a calculated one from the Alexandria database", "space_group": "P2/m", "cell": {"a": 6.392, "b": 8.44, "c": 6.648, "beta": 90.58}, "sites": [["Na", "1a", 0, 0, 0], ["Pb", "2l", 0.5, 0.251, 0.5], ["Sc", "1b", 0, 0.5, 0], ["Cl", "2m", 0.2712, 0, 0.6672], ["Cl", "2n", 0.2294, 0.5, 0.6933], ["Cl", "4o", 0.2171, 0.2805, 0.1506]]}}, "notes_on_the_results": {"notes": ["Through its 6 Cl, Na shares edges with 2 Sc, and corners with 8 Pb. Through its 6 Cl, Pb shares edges with 2 Pb, and corners with 4 Na and 4 Sc. Through its 6 Cl, Sc shares edges with 2 Na, and corners with 8 Pb.", "No moments survive from a start with parallel spins.", "The band gap is indirect, from the zone-boundary point k = (0.5, 0, 0) to the zone-boundary point k = (0.5, 0.5, −0.5). The least direct gap lies at the zone-boundary point k = (0.5, 0, 0). Here k is in the reciprocal axes of the conventional cell."], "on_the_method": {"known_error": "On compounds with a large volume per atom in our tests, it missed measured formation enthalpies by 0.06 eV per atom and volumes by 1.7% on average. Its competing phases and elements may have used any of our builds. Put on one zero, their energies agreed within 0.13 meV per atom in nine of ten, but about one magnetic run in fifty ended in another state."}}, "run_times": {"relaxation_and_ground_state": ["The learned potential PET-MAD, first guess at the structure, which DFT may not use (12 atoms): 9 s on 4 vCPUs (AMD EPYC).", "r²SCAN+rVV10 single point, 2 runs (12 atoms): 12 s (24 k-points) and 25 s (36 k-points, spin-polarised) on 4 vCPUs (Intel Xeon).", "r²SCAN+rVV10 single point (12 atoms, 108 k-points): 8 s on 16 vCPUs (Intel Xeon).", "r²SCAN+rVV10 relaxation (12 atoms, 36 k-points, 6 steps): 11 s on 16 vCPUs (Intel Xeon).", "r²SCAN+rVV10 single point with band energies (12 atoms, 36 k-points, bands at 75 k-points): 9 s on 16 vCPUs (Intel Xeon).", "r²SCAN+rVV10 single point with band energies, 2 runs (12 atoms, 36 k-points): 16 s (bands at 10 k-points) and 19 s (bands at 20 k-points) on 4 vCPUs (Intel Xeon).", "r²SCAN+rVV10+SOC single point with band energies, 2 runs (12 atoms, 24 k-points): 14 s (with a search for the band edges over many further k-points) and 16 s (bands at 12 k-points) on 16 vCPUs (Intel Xeon).", "Together these used 21 vCPU-minutes."]}}